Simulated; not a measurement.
{"formula": "Fr2CuAsBr6", "space_group": "Fm-3m", "property": "relaxed structure and formation energy", "method": {"name": "r²SCAN+rVV10", "program": "dft", "known_error": "On compounds with a large volume per atom in our tests, it missed measured formation enthalpies by 0.06 eV per atom and volumes by 1.7% on average."}, "notes": ["A learned potential took the relaxation's first steps, and DFT finished it. No distortion of lower symmetry was looked for, except any that an order of spins or orbitals brings, so the crystal may be unstable against one.", "The values with spin–orbit coupling rest on a further run, with no atom moved. All the others leave it out.", "The hull is built from a list of measured and predicted phases of these elements, in the same method. Most of those were relaxed by a learned potential and then loosely by DFT, which in a few left the potential's cell as it was.", "Our list of phases has no other structure of this formula, so none was compared.", "Nearly all the compounds of Fr from which the hull is built are copies of like elements' compounds, so a missing competing phase is likelier than usual.", "r²SCAN binds monovalent Cu in halides too weakly against divalent Cu and the metal, by 0.3 to 0.5 eV for each Cu atom in our tests against measurement. So it makes the real CuCl, CuBr and CuI unstable, and halides with less Cu too stable.", "Francium has no stable isotope, so this crystal is radioactive.", "r²SCAN+rVV10 puts Cu's and Ag's filled d levels too high, so such a compound's gap is typically 1 to 2 eV too narrow, and can close."], "caution": "Some of these results are doubtful; see the notes after them.", "values": {"formation_energy_eV_per_atom": -1.098, "energy_above_hull_meV_per_atom": 28, "band_gap_eV": 0.33, "gap_is_direct": false, "least_direct_gap_eV": 1.38, "density_g_per_cm3": 5.82, "volume_Å3_per_atom": 30.37, "magnetic_order": "none", "formation_energy_with_spin_orbit_eV_per_atom": -1.095, "band_gap_with_spin_orbit_eV": 0.32, "least_direct_gap_with_spin_orbit_eV": 1.32, "dimensions_of_bonding": 3, "is_polar": false, "nearest_neighbours_Å": {"Cu–Br": 2.64, "As–Br": 2.69, "Fr–Br": 3.77}, "neighbours": {"Fr": "12 Br at 3.77 Å [FrBr₁₂ cuboctahedron]", "Cu": "6 Br at 2.64 Å [CuBr₆ octahedron]", "As": "6 Br at 2.69 Å [AsBr₆ octahedron]", "Br": "1 Cu at 2.64 Å, 1 As at 2.69 Å (Cu–Br–As 180°) and 4 Fr at 3.77 Å"}, "lowest_mixture_of_other_formulas": [{"formula": "Fr3As2Br9", "space_group": "P-3m1", "share_of_atoms": 0.7, "formation_energy_eV_per_atom": -1.217, "structure_is_by_analogy": true}, {"formula": "FrCu2Br4", "space_group": "I4/m", "share_of_atoms": 0.2, "formation_energy_eV_per_atom": -0.89, "structure_is_by_analogy": true}, {"formula": "Fr3Cu2Br5", "space_group": "Pnma", "share_of_atoms": 0.071, "formation_energy_eV_per_atom": -1.348, "structure_is_by_analogy": true}, {"formula": "Cu", "share_of_atoms": 0.029}], "energy_above_that_mixture_meV_per_atom": 28}, "structure": {"cell": {"a": 10.67}, "sites": [["Fr", "8c", 0.25, 0.25, 0.25], ["Cu", "4a", 0, 0, 0], ["As", "4b", 0.5, 0.5, 0.5], ["Br", "24e", 0.2477, 0, 0]], "relaxed_in": "r²SCAN+rVV10", "before_relaxation": {"source": "a guess, made by putting other elements into a known structure and scaling its cell", "space_group": "Fm-3m", "cell": {"a": 10.756}, "sites": [["Fr", "8c", 0.25, 0.25, 0.25], ["Cu", "4a", 0, 0, 0], ["As", "4b", 0.5, 0.5, 0.5], ["Br", "24e", 0.2562, 0, 0]]}}, "notes_on_the_results": {"notes": ["With a gap as narrow as this crystal's, r²SCAN+rVV10 can put the wrong valley lowest, as it does in Ge.", "Through its 6 Br, Cu shares corners with 6 As. Through its 6 Br, As shares corners with 6 Cu. That count leaves out Fr.", "The formation energy is relative to bcc Fr (a calculated form, as the solid has never been made), fcc Cu, grey As and solid Br₂.", "No moments survive from a start with parallel spins.", "The band gap is indirect, from X to L. The least direct gap lies at L."]}, "run_times": {"relaxation_and_ground_state": ["The learned potential PET-MAD, first guess at the structure, which DFT may not use (10 atoms): 25 s on 4 vCPUs (Intel Xeon).", "r²SCAN+rVV10 single point, 3 runs (10 atoms): from 26 s (5×5×5 k-mesh) to 58 s (3×3×3 k-mesh, spin-polarised) on 4 vCPUs (Intel Xeon), summing to 2.1 min.", "r²SCAN+rVV10 relaxation (10 atoms, 3×3×3 k-mesh, 4 steps): 38 s on 4 vCPUs (Intel Xeon).", "r²SCAN+rVV10 single point with band energies, 3 runs (10 atoms, 4×4×4 k-mesh): from 24 s (bands at 21 k-points) to 46 s (bands at 34 k-points) on 4 vCPUs (Intel Xeon), summing to 1.9 min.", "r²SCAN+rVV10+SOC single point with band energies (10 atoms, 4×4×4 k-mesh, bands at 7 k-points): 43 s on 16 vCPUs (Intel Xeon).", "Together these used 32 vCPU-minutes."]}}